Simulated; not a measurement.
{"material": "amorphous Sb₂₉Ge₂₁S₅₀", "nominal_atomic_percent": {"Ge": 21.0, "S": 50.0, "Sb": 29.0}, "how_its_cells_were_made": "A learned potential (a NEP) cooled 6 melts of about 100 atoms (starting temperature 1200 K) at 0.7 K/ps, under 0.3 GPa, and another, PET-MAD, annealed them. VASP, in r²SCAN+rVV10 without spin, then relaxed each glass's atoms and volume at 0 K. The melts were cooled under a load, which was chosen to bring six trial glasses near their measured densities. So fast a quench leaves more disorder than a real glass has, and the composition may really crystallise or unmix.", "cell": "Number 4 of 6. One cell's values scatter about the glass's.", "atoms_in_the_cell": {"Ge": 21, "S": 51, "Sb": 30}, "structure": {"method": "A learned potential's quench, last relaxed in r²SCAN+rVV10 by our DFT code.", "cubic_cell_side_angstrom": 14.013, "positions_angstrom": {"Ge": [[4.58, 4.4, 13.02], [5.62, 12.76, 2.31], [1.32, 6.19, 12.47], [7.33, 4.76, 1.32], [5.1, 12.01, 11.7], [7.89, 7.71, 9.21], [9.5, 12.56, 6.77], [6.87, 4.75, 10.26], [9.86, 6.66, 0.1], [1.44, 9.76, 12.2], [6.06, 0.03, 6.04], [9.9, 13.7, 10.19], [11.97, 13.15, 1.85], [11.22, 4.96, 4.91], [6.86, 0.54, 12.79], [3.63, 10.07, 6.45], [1.86, 2.14, 5.44], [3.69, 10.87, 10.03], [11.02, 1.07, 12.82], [9.68, 9.55, 11.52], [4.7, 2.6, 2.2]], "S": [[9.05, 4.35, 10.33], [0.21, 6.69, 10.57], [6.86, 2.53, 1.42], [5.59, 10.41, 2.35], [7.01, 7.78, 7.14], [6.29, 6.87, 10.56], [9.04, 10.61, 5.88], [12.95, 5.68, 3.67], [9.06, 4.62, 13.85], [11.09, 1.35, 8.91], [3.2, 7.97, 2.99], [6.07, 3.32, 11.78], [3.54, 2.83, 0.24], [10.32, 0.24, 5.38], [11.79, 9.18, 10.91], [13.89, 9.35, 2.32], [6.17, 10.22, 12.77], [12.26, 2.88, 12.47], [10.17, 6.8, 5.53], [9.68, 7.58, 2.1], [10.58, 11.43, 2.32], [4.63, 4.48, 3.45], [4.99, 10.55, 8.22], [9.69, 4.03, 3.54], [10.84, 0.94, 1.04], [6.93, 2.09, 5.13], [6.02, 4.08, 8.32], [7.87, 13.69, 7.72], [2.65, 11.0, 0.06], [8.72, 7.81, 12.57], [11.8, 3.53, 6.49], [3.31, 8.93, 11.11], [6.65, 13.28, 10.85], [8.23, 9.85, 9.84], [11.2, 12.0, 8.11], [0.1, 2.52, 2.06], [8.97, 1.37, 11.94], [3.24, 5.41, 11.54], [5.64, 5.92, 0.25], [13.28, 12.27, 0.28], [12.05, 6.77, 13.7], [3.64, 11.96, 5.25], [9.67, 11.43, 12.68], [0.21, 7.98, 5.76], [7.17, 12.78, 4.21], [0.79, 4.45, 13.7], [3.24, 3.37, 6.68], [11.9, 13.57, 11.51], [1.35, 7.96, 13.76], [4.02, 6.32, 5.94], [7.53, 13.08, 0.78]], "Sb": [[11.85, 6.72, 11.2], [13.33, 0.07, 3.96], [3.61, 0.68, 3.91], [7.46, 5.36, 6.78], [1.4, 9.04, 7.61], [13.97, 11.78, 5.6], [10.79, 9.61, 7.37], [3.24, 6.86, 8.23], [0.17, 1.06, 7.28], [1.36, 4.84, 7.33], [12.41, 9.49, 4.96], [8.3, 6.09, 3.55], [8.4, 0.9, 3.66], [9.75, 5.87, 8.54], [12.22, 10.08, 0.84], [2.92, 1.97, 10.15], [12.55, 3.98, 0.65], [0.87, 4.16, 3.71], [8.13, 10.72, 0.46], [9.71, 2.11, 7.14], [4.45, 9.31, 0.44], [2.98, 5.71, 2.1], [1.47, 0.12, 11.88], [1.84, 10.93, 3.62], [2.76, 0.01, 8.04], [0.38, 3.07, 9.37], [1.36, 12.15, 9.75], [4.95, 8.26, 4.85], [1.57, 13.5, 2.26], [3.67, 13.28, 13.55]]}}, "density": {"method": "The volume that VASP's r²SCAN+rVV10 gave after the learned potential's quench.", "known_error": "It was about 4% under the measured density in 32 chalcogenide glasses and films.", "g_per_cm3": 4.11}, "thermal_conductivity": {"method": "Calculated by the harmonic theory of Allen and Feldman, in r²SCAN+rVV10 without spin, by our plane-wave PAW DFT code. That relaxed the cell's atoms again at its volume, to 0.003 eV/Å, and found its force constants by perturbation theory, at 300 eV and Γ. They were interpolated to 4×4×4 wavevectors, with the long-ranged forces of the Born charges. A mode's diffusivity sums its couplings to the others by the heat flux, and we gave that sum's delta function a Gaussian's standard deviation of 0.49 meV, which is four spacings of the lower half of the modes. The modes have Bose–Einstein statistics, and the structure is frozen at every temperature. Anharmonicity, the long free paths of sound waves, any electrons' heat and a film's interfaces are left out.", "known_error": "It usually reads low, and it failed its check on changes. For about 35 chalcogenide glasses and films at room temperature, it gave a median of about 0.75 of the measured value, and 0.6 to 1.15 for eight in ten. Most bulk selenides read about 0.7, as did Ge₂Sb₂Te₅, the best-measured film, while one laboratory's films and two Te-rich glasses mostly read high. It followed the changes among bulk Ge–Ga–Se glasses, but among like tellurides it did worse than assuming none. Other temperatures are unchecked, and many such glasses soften or crystallise below 600 K.", "at_300_k_w_per_m_k": 0.17, "along_x_y_and_z_at_300_k_w_per_m_k": [0.167, 0.153, 0.191], "by_temperature_w_per_m_k": {"100 K": 0.144, "150 K": 0.158, "200 K": 0.164, "250 K": 0.168, "300 K": 0.17, "400 K": 0.173, "500 K": 0.174, "600 K": 0.175}}, "dielectric_response": {"method": "Perturbation theory in r²SCAN+rVV10 by our DFT code, on one shifted k-point, with the ions' part from the harmonic modes at Γ. One soft mode can dominate that part in a cell.", "known_error": "These weren't checked against measurements, and defect levels in a quenched cell's gap can inflate them. In 99 chalcogenide cells the electronic constant was a median 6% above that of a method in VASP, and the static one 9%. In this cell, the program warned that the k-points may be too few for this response.", "electronic_dielectric_constant": 9.52, "static_dielectric_constant": 18.7, "mean_born_charges_e": {"Ge": 2.53, "S": -1.99, "Sb": 1.61}}, "run_times": ["r²SCAN+rVV10 relaxation, perturbation theory with a field and Allen–Feldman sums in our DFT code (102 atoms): 584 s on 16 vCPUs (AMD EPYC)."]}